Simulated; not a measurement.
{"formula": "Mg2CdZnS4", "space_group": "I-42m", "property": "point defect", "of": {"defect": "Li on Mg's site"}, "method": {"name": "HSE06 supercell at one k-point, with the atoms held where r²SCAN left them after a search in PBEsol, and corrected for its size", "program": "VASP 6.6.1, with our DFT code for the band gap and the permittivities, and pydefect 0.10.1 for the correction", "known_error": "Only two deep acceptors' levels were checked, which were 0.06 and 0.13 eV deeper than measured; it binds localised holes less deeply than our study in r²SCAN, by up to 2 eV in the widest gaps."}, "notes": ["Charges from +3 to −1 were calculated, in a supercell of 48 atoms whose images lie 10.6 Å apart. There, at one mean-value k-point, away from Γ, VASP relaxed 15 defect structures with PBEsol, and then, with r²SCAN, the best at each charge that the defect held. A relaxation stops, often at its first step in the second functional, once it is predicted to gain under 4 meV more in the first or 8 meV in the second, and that gain is counted. One that runs out of steps may have up to 50 meV left. The size correction (after Kumagai and Oba) uses a static permittivity of 7.4 to 7.5 by axis.", "This Li has no valence electron left to give once the defect's charge is −1, so at +1 the further holes are on the host's atoms. Only the nearest neighbours are listed, so longer bonds may be left out.", "The remaining notes are on the crystal's structure and ground state.", "The gap in r²SCAN is typically 20 to 30% too narrow, by our tests."], "caution": "Some of these results are doubtful; see the notes after them.", "values": {"host_band_gap_eV": 3.46, "stable_charges": null, "transition_levels": [{"charges": "+1/-1", "above_valence_band_eV": null, "below_conduction_band_eV": null}]}, "structure": {"cell": {"a": 5.669, "c": 11.184}, "sites": [["Mg", "4d", 0, 0.5, 0.25], ["Cd", "2a", 0, 0, 0], ["Zn", "2b", 0, 0, 0.5], ["S", "8i", 0.2348, 0.2348, 0.3748]], "relaxed_in": "r²SCAN", "starting_structure": "a calculated one from the Alexandria database"}, "ground_state": {"method": "r²SCAN", "program": "our DFT code", "energy_above_hull_meV_per_atom": 22, "magnetic_order": "none"}, "notes_on_the_results": {"notes": ["VASP then ran HSE06 on three of the defect's structures and on the perfect cell, with the atoms held. Those are the states that were stable in r²SCAN or might become so, and the hybrid hasn't tested any other charge. The valence-band top is the perfect cell's highest level, moved by r²SCAN's step from its k-point to the true top, and the gap of 3.5 eV is HSE06's by our DFT code.", "As the Fermi level rises through the gap, the defect's charge seems to go from +1 to −1. (+1/−1) isn't settled: at a charge of 0, the study in r²SCAN, with self-interaction taken out, traps its hole, and the hybrid binds it less than that study does, and by under 0.6 eV if at all, on a structure from that study. Whatever that state's energy, the charges +1 and −1 cross 0.77 eV above the valence-band top and 2.69 eV below the conduction-band bottom, so the acceptor level is at least that deep. The charge of +1 may not be stable at all, since the state at a charge of 0 may lie lower.", "Counting from the valence-band top, the study from r²SCAN's energies, in the same gap, has (+1/0) unsettled at 0.45 eV; (0/−1) at 0.86 eV. That study's energy at a charge of 0 isn't plain r²SCAN's, whose self-interaction tends to spread a carrier. The trapped hole's energy is taken from its orbital, as calculated in the same structure without that carrier.", "At a charge of −1, it has 4 S at 2.41 Å, where Mg had 4 S at 2.45 Å. At a charge of +1, it has 4 S at 2.28 to 2.41 Å, where Mg had 4 S at 2.45 Å, and lies 0.4 Å off the site, and one S atom has moved 1.1 Å off its site, and two S have formed a bond of 2.11 Å.", "With self-interaction taken out, the study in r²SCAN traps a hole 0.86 eV from the valence-band top, at a charge of 0. Methods can differ by half an eV or more on such a carrier, even on one structure.", "These further numbers aren't settled. A state at a charge of 0 isn't counted, since a carrier is bound less than in r²SCAN with its self-interaction taken out. If it is counted, then by HSE06's own states, at +1, 0 and −1, the metastable (0/−1) lies 0.39 eV above the valence-band top.", "HSE06 often makes so wide a gap too narrow, by a few tenths of an eV or, in the widest, by over 2 eV, so levels may lie further from one edge or both than is given, and one just inside the true gap may be missed."]}, "run_times": {"this_property": ["Our DFT code, r²SCAN single point (8 atoms, 75 k-points): 8 s on 4 vCPUs (AMD EPYC).", "Our DFT code, HSE06 single point (8 atoms, 75 k-points): 28 s on 16 vCPUs (AMD EPYC).", "Our DFT code, r²SCAN single point with band energies (8 atoms, 5×5×5 k-mesh, bands at 4 k-points): 10 s on 4 vCPUs (AMD EPYC).", "Our DFT code, r²SCAN DFPT Γ-point phonons, permittivity and Born charges with their ground state (8 atoms, 75 k-points, further k-points of its own for the field's response): 15 s on 16 vCPUs (AMD EPYC).", "pydefect, finite-size charge corrections, 22 runs: 1 to 4 s each on 4 vCPUs, summing to 50 s.", "Its runs, timed or not, include those on the perfect crystal, and the semilocal search for the defect's structures."]}}